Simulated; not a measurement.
{"formula": "K4U3S10", "space_group": "I4mm", "property": "a calculation that gave no result", "of": {"calculation": "a calculation of field gradients", "settings": {"element": "K", "spin_orbit": false}}, "method": {"name": "a calculation of field gradients, for the crystal as relaxed in r²SCAN+rVV10", "program": "dft"}, "notes": ["The remaining notes are on the crystal's structure and ground state.", "A partly filled 5f shell has several states in r²SCAN, and a calculation can end in one that is up to 0.1 eV per atom above the lowest, with another gap and another ranking of the magnetic orders. An order of the 5f electrons can distort a crystal far more here than it really does: in our tests it strained a cubic one by 3.5%.", "The ground state's moments on uranium are the spins alone, without the orbital moments that spin–orbit coupling brings. The real moments on uranium, and their order, may be quite different, or they may vanish.", "r²SCAN puts the filled 5f levels of uranium too high and the empty ones too low, which can close a gap, and then makes its magnetic order unreliable.", "r²SCAN+rVV10 can give a metal moments that are too large, or that the real one lacks, and can choose the wrong order."], "structure": {"cell": {"a": 5.163, "c": 36.255}, "sites": [["K", "2a", 0, 0, 0], ["K", "2a", 0, 0, 0.1282], ["K", "2a", 0, 0, 0.2693], ["K", "2a", 0, 0, 0.4046], ["U", "2a", 0, 0, 0.5574], ["U", "2a", 0, 0, 0.7007], ["U", "2a", 0, 0, 0.8436], ["S", "2a", 0, 0, 0.4896], ["S", "2a", 0, 0, 0.6316], ["S", "2a", 0, 0, 0.7745], ["S", "2a", 0, 0, 0.9101], ["S", "4b", 0, 0.5, 0.0622], ["S", "4b", 0, 0.5, 0.2042], ["S", "4b", 0, 0.5, 0.3422]], "relaxed_in": "r²SCAN+rVV10", "starting_structure": "a calculated one from the Alexandria database"}, "ground_state": {"method": "r²SCAN+rVV10", "program": "dft", "energy_above_hull_meV_per_atom": 51, "magnetic_order": "ferrimagnetic", "kind_of_order_is_decided_in_this_method": false}, "notes_on_the_results": {"notes": ["The electrons settled in another state when they were calculated again.", "The remaining notes are on the crystal's structure and ground state.", "The crystal's relaxation began in space group I4/mmm with 17 atoms in the primitive cell, and didn't keep that symmetry."]}, "run_times": {"this_calculation": ["r²SCAN+rVV10 single point with electric field gradients, 3 runs (17 atoms, 400 k-points, spin-polarised): 4.2 to 6.6 min each on 16 vCPUs (Intel Xeon), summing to 15 min."]}}